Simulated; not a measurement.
{"formula": "La2AgSe", "space_group": "Cmcm", "property": "relaxed structure and formation energy", "method": {"name": "r²SCAN+rVV10", "program": "dft", "known_error": "On compounds with a large volume per atom in our tests, it missed measured formation enthalpies by 0.06 eV per atom and volumes by 1.7% on average. Its competing phases and elements may have used any of our builds. Put on one zero, their energies agreed within 0.13 meV per atom in nine of ten, but about one magnetic run in fifty ended in another state."}, "notes": ["A learned potential took the relaxation's first steps, and DFT finished it. No distortion of lower symmetry was looked for, except any that an order of spins or orbitals brings, so the crystal may be unstable against one.", "The hull is built from a list of measured and predicted phases of these elements, in the same method. Most of those were relaxed by a learned potential and then loosely by DFT, which in a few left the potential's cell as it was.", "In our tests the cohesive energies of 22 transition metals missed by 0.4 eV per atom on average, and a compound carries its elements' errors in proportion.", "The states at the Fermi level are averaged over about 0.1 eV.", "A label such as La1 counts that element's sites, in the structure's order.", "The formation energy is relative to double hcp La, fcc Ag and trigonal Se.", "Our list of phases has no other structure of this formula, so none was compared."], "values": {"formation_energy_eV_per_atom": -1.223, "energy_above_hull_meV_per_atom": 34, "cohesive_energy_eV_per_atom": 4.81, "band_gap_eV": 0.0, "states_at_fermi_level_per_eV_per_atom": 0.67, "unenhanced_sommerfeld_coefficient_mJ_per_K2_per_mol_of_atoms": 1.57, "density_g_per_cm3": 6.73, "volume_Å3_per_atom": 28.68, "magnetic_order": "none", "dimensions_of_bonding": 3, "is_polar": false, "nearest_neighbours_Å": {"Ag–Ag": 2.94, "La–Se": 3.01}, "neighbours": {"La1": "1 Se at 3.02 Å and 6 Ag (4 at 3.14 and 2 at 3.44 Å)", "La2": "5 Se (1 at 3.01 and 4 at 3.04 Å) and 1 Ag at 3.67 Å [LaSe₅ square pyramid]", "Ag": "2 Ag at 2.94 Å and 7 La (4 at 3.14, 2 at 3.44 and 1 at 3.67 Å)", "Se": "6 La (1 at 3.01, 1 at 3.02 and 4 at 3.04 Å) [SeLa₆ octahedron]"}, "lowest_mixture_of_other_formulas": [{"formula": "LaAg", "space_group": "Pm-3m", "share_of_atoms": 0.5, "formation_energy_eV_per_atom": -0.242, "structure_is_from": "the Materials Project"}, {"formula": "LaSe", "space_group": "Fm-3m", "share_of_atoms": 0.5, "formation_energy_eV_per_atom": -2.274, "structure_is_from": "the Materials Project"}], "energy_above_that_mixture_meV_per_atom": 34}, "structure": {"cell": {"a": 4.21, "b": 24.853, "c": 4.386}, "sites": [["La", "4c", 0, 0.0704, 0.25], ["La", "4c", 0, 0.3129, 0.25], ["Ag", "4c", 0, 0.4607, 0.25], ["Se", "4c", 0, 0.1917, 0.25]], "relaxed_in": "r²SCAN+rVV10", "before_relaxation": {"source": "a calculated one from the Alexandria database", "space_group": "Cmcm", "cell": {"a": 4.262, "b": 25.041, "c": 4.381}, "sites": [["La", "4c", 0, 0.0718, 0.25], ["La", "4c", 0, 0.3122, 0.25], ["Ag", "4c", 0, 0.4603, 0.25], ["Se", "4c", 0, 0.1918, 0.25]]}}, "notes_on_the_results": {"notes": ["Through its 1 Se, La1 shares corners with 5 La (La–Se–La 88 to 180°). Through its 5 Se, La2 shares edges with 8 La, and corners with 9 La (La–Se–La 88 to 180°). That count leaves out Ag.", "The relaxed crystal is itself among the listed phases, one from Alexandria.", "No lower state came from starting with parallel or opposed spins. The first, coarse run had moments, which died in the relaxation."]}, "run_times": {"relaxation_and_ground_state": ["The learned potential PET-MAD, first guess at the structure, which DFT may not use (8 atoms): 19 s on 4 vCPUs (AMD EPYC).", "r²SCAN+rVV10 single point, 11 runs: from 8 s (8 atoms, 288 k-points, light settings) to 1.9 min (16 atoms, 80 k-points, spin-polarised, light settings) on 4 vCPUs, summing to 7.9 min.", "r²SCAN+rVV10 single point (16 atoms, 144 k-points, spin-polarised, light settings): 4 s on one H100 GPU.", "r²SCAN+rVV10 relaxation, 2 runs (8 atoms, 243 k-points, spin-polarised, 5 steps): 5 s each on one H100 GPU.", "r²SCAN+rVV10 single point with band energies (8 atoms, 200 k-points, bands at 177 k-points): 39 s on 4 vCPUs (Intel Xeon 6975P-C).", "Together these used 35 vCPU-minutes and 14 s of an H100."]}}